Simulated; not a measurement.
{"formula": "CuMgScTe3", "space_group": "P2_1/m", "property": "spin–orbit splittings at the band edges", "method": {"name": "r²SCAN with spin–orbit coupling", "program": "dft", "known_error": "In our tests on 11 semiconductors with no atom heavier than tellurium, r²SCAN's split-off energies were typically 5% under the measured ones (in Carrier and Wei, arXiv:cond-mat/0403409), while its gaps are usually too narrow, and its spin splittings have had only one test against measurement (Sakano et al., arXiv:1205.3005)."}, "notes": ["The bands, and so the gap, were made self-consistent with spin–orbit coupling, with no atom moved.", "The crystal has an inversion, which with time reversal keeps every level twofold, so no band's spins are split.", "Coordinates of k are in the reciprocal axes of the conventional cell.", "The remaining notes are on the crystal's structure and ground state.", "r²SCAN+rVV10 puts Cu's and Ag's filled d levels too high, so such a compound's gap is typically 0.6 to 1.1 eV too narrow, and can close.", "With spin–orbit coupling a gap in r²SCAN+rVV10 is usually too narrow, so it needn't be nearer the real one than the gap without."], "values": {"r²SCAN_gap_without_the_coupling_eV": 0.52, "r²SCAN_gap_with_the_coupling_eV": 0.42, "valence_top_at": "near k = (0, 0.1, 0)", "conduction_bottom_at": "zone-boundary point k = (0, 0, 0.5)", "valence_spin_splitting_meV": 0, "valence_spin_splitting_coefficient_α_eV_Å": 0, "conduction_spin_splitting_meV": 0, "conduction_spin_splitting_coefficient_α_eV_Å": 0}, "structure": {"cell": {"a": 7.963, "b": 4.016, "c": 9.65, "beta": 101.85}, "sites": [["Cu", "2e", 0.0738, 0.25, 0.0751], ["Mg", "2e", 0.1995, 0.25, 0.7858], ["Sc", "2e", 0.6761, 0.25, 0.6742], ["Te", "2e", 0.07, 0.25, 0.3452], ["Te", "2e", 0.5953, 0.25, 0.3545], ["Te", "2e", 0.7303, 0.25, 0.9798]], "relaxed_in": "r²SCAN+rVV10", "starting_structure": "a calculated one from the Open Quantum Materials Database"}, "ground_state": {"method": "r²SCAN+rVV10", "program": "dft", "energy_above_hull_meV_per_atom": 78, "magnetic_order": "none"}, "notes_on_the_results": {"notes": ["Without the coupling, the valence edge at Γ has three levels within 245 meV. With it, the second pair of levels there lies 69 meV lower than the first, and the third 451 meV lower. The closest fit to one threefold level has a split-off energy of 383 meV. That doesn't count as a value, since the fit misses one of the levels by 55 meV.", "Without the coupling, the conduction edge isn't a threefold level that lies clear of the other bands, so it gets no split-off energy."]}, "run_times": {"this_property": ["r²SCAN single point, 2 runs (12 atoms): 9 s (30 k-points) and 26 s (120 k-points) on 4 vCPUs (AMD EPYC).", "r²SCAN single point with band energies (12 atoms, 84 k-points, bands at 141 k-points): 14 s on 16 vCPUs (AMD EPYC).", "r²SCAN single point with band energies (12 atoms, 84 k-points, bands at 26 k-points): 24 s on 4 vCPUs (AMD EPYC).", "r²SCAN+SOC single point with band energies (12 atoms, 60 k-points, with a search for the band edges over many further k-points): 19 s on 16 vCPUs (AMD EPYC).", "Together these used 13 vCPU-minutes."]}}